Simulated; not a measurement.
{"formula": "CeAu3Al7", "space_group": "R-3c", "property": "orbital make-up of the electronic states", "method": {"name": "r²SCAN, with Löwdin's projections of the states", "program": "our DFT code", "known_error": "In our tests on 61 crystals, our DFT code and VASP agreed within 0.05 eV on a centre and 1 point on a share nine times in ten, but another choice of orbitals often changes a share by 10 to 60% of itself, and typically moves a centre by 0.1 eV, or by 0.3 for an early metal's d and 0.7 for a metal's p."}, "notes": ["Our DFT code projects the states on free atoms' orbitals, made orthogonal by Löwdin's method, and our own script averages over energy, so counts and shares are approximate.", "A shell's centre is the mean energy of the middle 80% of its filled states, over all its element's atoms, and its marks are the means around their 10% and 90% points. Its count includes its share of the bonds, so a formally empty shell has one too.", "Energies are from the Fermi level, and states are counted down to −12 eV, or −17 for Ce 5d and Al 3p. A shell may have gaps between its marks, so its centre is a mean and needn't be a level. Weight in a distant band can pull a mark far out, and the centre too.", "Densities of states are of both spins, and are converged to about 5%, except beside narrow peaks and in dips. Those at the Fermi level are averaged over about 0.1 eV, so beside a steep edge they take in its tail.", "The rest of the states lies in shells that aren't named, such as most elements' outer s, or in no orbital, as between the atoms. Most metals' empty p shells aren't projected on, so their neighbours' counts and shares take in part of that weight.", "The d shell of Ce is wide enough to take in part of the neighbours' states, so its weight in the filled states and at the Fermi level can be too high.", "These states are calculated without spin–orbit coupling, which would split Au 5d and Ce 4f.", "The remaining notes are on the crystal's structure and ground state.", "r²SCAN leaves the 4f electron of trivalent Ce at the Fermi level, which can make an insulator a metal. A partly filled 4f shell has several states in r²SCAN, and a calculation can end in one that is up to 0.1 eV per atom above the lowest.", "r²SCAN can give a metal moments that are too large, or that the real one lacks, and can choose the wrong order."], "caution": "The crystal's structure or ground state is in some doubt; see the notes after the results.", "structure": {"cell": {"a": 8.12, "c": 21.135}, "sites": [["Ce", "6b", 0, 0, 0], ["Au", "18e", 0.3215, 0, 0.25], ["Al", "6a", 0, 0, 0.25], ["Al", "36f", 0.0102, 0.2042, 0.1371]], "relaxed_in": "r²SCAN", "starting_structure": "a measured one from the Crystallography Open Database"}, "values": {"filled_shells": {"Ce 5d": {"electrons_per_atom": 2.5, "centre_eV": -2.6, "lower_mark_eV": -6.9, "upper_mark_eV": -0.5}, "Ce 4f": {"electrons_per_atom": 1.1, "centre_eV": -0.29, "lower_mark_eV": -1.8, "upper_mark_eV": -0.1}, "Au 5d": {"electrons_per_atom": 9.5, "centre_eV": -6.03, "lower_mark_eV": -7.0, "upper_mark_eV": -4.7}, "Al 3p": {"electrons_per_atom": 2.2, "centre_eV": -3.7, "lower_mark_eV": -8.1, "upper_mark_eV": -0.7}}, "states_at_the_fermi_level_per_eV_per_atom": 0.27, "mean_states_per_eV_per_atom_in_ranges_from_the_fermi_level": {"−1.5 to 0 eV": 0.47, "−0.3 to 0 eV": 0.48, "0 to 0.3 eV": 0.17, "0 to 1.5 eV": 0.55}, "shares_at_the_fermi_level_percent": {"Ce 4f": 37, "Al 3p": 34, "Ce 5d": 10, "Au 5d": 3, "the rest": 15}, "states_at_the_fermi_level_per_eV_per_atom_of_its_element": {"Ce 5d": 0.29, "Ce 4f": 1.09, "Au 5d": 0.034, "Al 3p": 0.14}}, "ground_state": {"method": "r²SCAN", "program": "our DFT code", "energy_above_hull_meV_per_atom": 20, "magnetic_order": "antiferromagnetic", "kind_of_order_is_decided_in_this_method": false}, "notes_on_the_results": {"notes": ["Within 1.5 eV of the Fermi level the density of states, per eV and atom and averaged over about 0.1 eV, is highest (1.85) at the upper end of that range. Within 1.5 eV of the Fermi level it is lowest (0.100) at +0.45 eV.", "The remaining notes are on the crystal's structure and ground state.", "The magnetic order is undecided, since the states that were compared may fill their orbitals differently."]}, "run_times": {"this_property": ["Our DFT code, r²SCAN single point with density of states (44 atoms, 75 k-points, 384-point k-mesh for the density of states, spin-polarised): 8.1 min on 32 vCPUs (AMD EPYC)."]}}